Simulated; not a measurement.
{"formula": "Sr2Pt6GaGe", "space_group": "C2/m", "property": "plasma frequency and Fermi velocity", "method": {"name": "r²SCAN", "program": "The DFT code and BoltzTraP2 26.3.1", "known_error": "In our tests on 28 metals, its plasma frequencies missed the measured ones by 13% in the median and were mostly too high, most of all in the magnets Fe and FeSn, at 1.7 and 2.6 times the measured."}, "notes": ["BoltzTraP2 interpolated the bands from 5905 irreducible k-points. The sums over the Fermi surface are at 300 K, without spin–orbit coupling. The plasma frequency is Drude's, unscreened. All electrons are taken to have one mean free path λ, which isn't calculated. Correlations that make electrons heavier are left out."], "values": {"plasma_frequency_eV": 3.18, "rms_fermi_velocity_1e5_m_per_s": 5.22, "resistivity_times_mean_free_path_1e-16_ohm_m2": 27.9, "lowest_plasma_frequency_eV": 2.38, "highest_plasma_frequency_eV": 3.65, "resistivity_times_mean_free_path_along_best_axis_1e-16_ohm_m2": 23.0, "resistivity_times_mean_free_path_along_worst_axis_1e-16_ohm_m2": 41.6}, "structure": {"cell": {"a": 12.215, "b": 5.551, "c": 8.312, "beta": 131.96}, "sites": [["Sr", "4i", 0.255, 0, 0.8037], ["Pt", "4i", 0.2487, 0, 0.3803], ["Pt", "8j", 0.0201, 0.2465, 0.2756], ["Ga", "2a", 0, 0, 0], ["Ge", "2d", 0, 0.5, 0.5]], "relaxed_in": "r²SCAN", "starting_structure": "a calculated one from the Alexandria database"}, "ground_state": {"method": "r²SCAN", "program": "dft", "energy_above_hull_meV_per_atom": 92, "magnetic_order": "none"}, "notes_on_the_results": {"notes": ["The plasma frequency is 3.65 eV along b, 3.36 at 19° from c and 2.38 at 19° from the normal to the bc plane, with a root mean square of 3.18. On their own k-mesh, these sums have 0.30 states per eV and atom at the Fermi level.", "The resistivity times λ is 23.0 × 10⁻¹⁶ Ω m² along b, 25.0 at 5° from [10−1] and 41.6 at 23° from [101], with a harmonic mean of 27.9."]}, "run_times": {"this_property": ["r²SCAN single point with band energies, 14 runs (10 atoms, 245 k-points): from 12 s (bands at 280 k-points) to 57 s (bands at 1,181 k-points) on 16 vCPUs, summing to 7.3 min.", "BoltzTraP2, band interpolation and Boltzmann transport, 4 runs (10 atoms, 5 bands): from 4 s (106 irreducible k-points) to 20 s (2,120 irreducible k-points) on 4 vCPUs (AMD EPYC), summing to 34 s.", "BoltzTraP2, band interpolation and Boltzmann transport (10 atoms, 5 bands, 5,905 irreducible k-points): 92 s on 32 vCPUs (Intel Xeon).", "Together these used 2.8 vCPU-hours."]}}